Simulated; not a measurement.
{"formula": "C4H3Cl2NS", "space_group": "P2_1/c", "property": "electric field gradients and quadrupole couplings", "method": {"name": "r²SCAN+rVV10", "program": "dft", "known_error": "In our tests on 74 crystals, 83 quadrupole couplings of various elements lay typically 10% from the measured ones, and within 25% four times in five, though small ones can be far off."}, "notes": ["The gradients are for atoms at rest. Vzz is the tensor's principal value of largest size. A coupling is the size of eQVzz/h, for the isotope's tabulated quadrupole moment Q (Stone, IAEA, INDC(NDS)-0833, 2021). A site's number counts its element's sites in the structure's order.", "Our tests had no ²H, and no ¹⁴N in a molecule. Where water or a CH₃, NH₃ or NH₄ group turns, a measured coupling is an average, and can be far smaller.", "The remaining notes are on the crystal's structure and ground state.", "In a crystal of molecules, the gap in r²SCAN+rVV10 was typically 35 to 45% narrower than by G₀W₀ in our tests."], "values": {"sites": {"C1": {"Vzz_1e21_V_per_m2": 4.86, "asymmetry": 0.39}, "C2": {"Vzz_1e21_V_per_m2": -2.0, "asymmetry": 0.78}, "C3": {"Vzz_1e21_V_per_m2": -2.18, "asymmetry": 0.6}, "C4": {"Vzz_1e21_V_per_m2": 1.8, "asymmetry": 0.44}, "H1": {"Vzz_1e21_V_per_m2": 2.63, "asymmetry": 0.06, "isotope": "2H", "quadrupole_coupling_size_MHz": 0.182, "highest_NQR_line_MHz": 0.139}, "H2": {"Vzz_1e21_V_per_m2": 2.73, "asymmetry": 0.05, "isotope": "2H", "quadrupole_coupling_size_MHz": 0.189, "highest_NQR_line_MHz": 0.144}, "H3": {"Vzz_1e21_V_per_m2": 2.89, "asymmetry": 0.08, "isotope": "2H", "quadrupole_coupling_size_MHz": 0.2, "highest_NQR_line_MHz": 0.154}, "N": {"Vzz_1e21_V_per_m2": -8.19, "asymmetry": 0.02, "isotope": "14N", "quadrupole_coupling_size_MHz": 4.05, "highest_NQR_line_MHz": 3.05}, "S": {"Vzz_1e21_V_per_m2": 16.2, "asymmetry": 0.58, "isotope": "33S", "quadrupole_coupling_size_MHz": 27.1, "highest_NQR_line_MHz": 14.3}, "Cl1": {"Vzz_1e21_V_per_m2": 34.4, "asymmetry": 0.04, "Vzz_axis": "towards a neighbouring C", "isotope": "35Cl", "quadrupole_coupling_size_MHz": 68.0, "highest_NQR_line_MHz": 34.0}, "Cl2": {"Vzz_1e21_V_per_m2": 36.4, "asymmetry": 0.11, "Vzz_axis": "towards a neighbouring C", "isotope": "35Cl", "quadrupole_coupling_size_MHz": 71.8, "highest_NQR_line_MHz": 36.0}}}, "structure": {"cell": {"a": 4.104, "b": 16.857, "c": 8.937, "beta": 94}, "sites": [["C", "4e", -0.0212, 0.1336, 0.0192], ["C", "4e", 0.1897, 0.1481, 0.1565], ["C", "4e", 0.2965, 0.2194, 0.2143], ["C", "4e", 0.4856, 0.644, 0.1079], ["H", "4e", 0.106, 0.689, 0.5328], ["H", "4e", 0.229, 0.596, 0.4619], ["H", "4e", 0.2416, 0.2239, 0.6621], ["N", "4e", 0.5209, 0.717, 0.1517], ["S", "4e", 0.3276, 0.073, 0.2769], ["Cl", "4e", 0.1906, 0.0797, 0.8769], ["Cl", "4e", 0.2715, 0.6171, 0.9448]], "relaxed_in": "r²SCAN+rVV10", "starting_structure": "a measured one from the Crystallography Open Database"}, "ground_state": {"method": "r²SCAN+rVV10", "program": "dft", "energy_above_hull_meV_per_atom": 292, "magnetic_order": "none"}, "notes_on_the_results": {"notes": ["By Löwdin's projections, Cl1's p orbital along the axis of Vzz holds 1.31 electrons, and the two across it 1.96 each on average; Cl2's p orbital along the axis of Vzz holds 1.24 electrons, and the two across it 1.92 each on average. These counts move charge from anions to cations, so they compare only between sites with like neighbours, and to about 0.03 electron. In our tests such counts followed large changes of a gradient, but not always those of about 10%.", "The remaining notes are on the crystal's structure and ground state.", "Its volume ends 7% smaller than in the measured structure from which it began. The calculation leaves out thermal and zero-point expansion."]}, "run_times": {"this_property": ["r²SCAN+rVV10 single point with electric field gradients (44 atoms, 72 k-points): 25 s on 16 vCPUs (Intel Xeon).", "r²SCAN+rVV10 single point (44 atoms, 72 k-points): 31 s on 16 vCPUs (AMD EPYC).", "Together these used 15 vCPU-minutes."]}}